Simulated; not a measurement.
{"formula": "Pr2Ir2O7", "space_group": "Fd-3m", "property": "Bader charges", "method": {"name": "r²SCAN, with Bader's analysis of the density", "program": "our DFT code", "known_error": "In our tests on ten compounds of lanthanides with 4f in the core, our DFT code's charge on the lanthanide was 0.03 to 0.08 e higher than VASP's, and no other element's differed by more."}, "notes": ["Sites are numbered by element in the order of the structure's list, and are given only where an element's atoms differ by 0.05 e or more.", "A Bader charge is not an oxidation state: in a salt it's usually smaller, and in an alloy it also counts how the atoms share the space.", "Our own script averages the atoms' charges, and gives any maximum of the density on a bond between two like atoms of a non-metal or metalloid to those atoms.", "Electrons between the atoms, as in an electride, count as an atom's unless the density has a maximum there.", "The values leave out spin–orbit coupling.", "The remaining notes are on the crystal's structure and ground state.", "Pr is calculated as trivalent, with its 4f electrons held in the core, so their moment and levels are left out. Its PAW file is pslibrary's, regenerated with an added f projector that was set by agreement with VASP.", "Without a U, r²SCAN can turn an insulating oxide or halide with moments into a metal.", "r²SCAN can give a metal moments that are too large, or that the real one lacks, and can choose the wrong order."], "caution": "The crystal's structure or ground state is in some doubt; see the notes after the results.", "values": {"mean_charges_e": {"Pr": 2.23, "Ir": 1.78, "O": -1.15}, "charges_of_unlike_sites_e": {"O1": -1.41, "O2": -1.1}, "mean_basin_volumes_Å3": {"Pr": 16.3, "Ir": 12.9, "O": 12.0}}, "structure": {"origin_choice": 2, "cell": {"a": 10.446}, "sites": [["Pr", "16c", 0, 0, 0], ["Ir", "16d", 0.5, 0.5, 0.5], ["O", "8a", 0.125, 0.125, 0.125], ["O", "48f", 0.4201, 0.125, 0.125]], "relaxed_in": "r²SCAN", "starting_structure": "a calculated one from the Materials Project"}, "ground_state": {"method": "r²SCAN", "program": "our DFT code", "energy_above_hull_meV_per_atom": 13, "magnetic_order_without_4f_moments": "antiferromagnetic", "kind_of_order_is_decided_in_this_method": false}, "notes_on_the_results": {"notes": ["The remaining notes are on the crystal's structure and ground state.", "The magnetic order is undecided, since the lowest states are too close to rank with confidence.", "The ground state leaves out spin–orbit coupling, which is strong on Ir, and can change or remove the moments, and with them the order and any gap.", "A further run with spin–orbit coupling ended with markedly other moments than the ground state's, which may or may not be the coupling's doing."]}, "run_times": {"this_property": ["Our DFT code, r²SCAN single point with Bader charges (44 atoms, 216 k-points, spin-polarised): 3.7 min on 16 vCPUs (AMD EPYC)."]}}